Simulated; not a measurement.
{"material": "PbZrO₃/BaSn₀.₅Ge₀.₅O₃ on BaSn₀.₅Ge₀.₅O₃(001)", "family": "junctions of perovskite oxides", "design": {"substrate": "BaSn0.5Ge0.5O3", "face": "001", "first": "PbZrO3", "second": "BaSn0.5Ge0.5O3"}, "junction": "PbZrO₃/BaSn₀.₅Ge₀.₅O₃ on BaSn₀.₅Ge₀.₅O₃(001)", "structure": "perovskite", "substrate": "BaSn₀.₅Ge₀.₅O₃", "face": "(001)", "method": {"program": "dft", "version": "0.2.0 for most permittivities and relaxations of superlattices", "settings": "PAW at 520 eV. Each layer is relaxed in r²SCAN as a strained bulk crystal. Its band edges are those of a dielectric-dependent hybrid, which is PBE0 with its share of exact exchange set once to the inverse of the layer's electronic permittivity in r²SCAN. r²SCAN adds the shifts from a finer k-mesh and from spin–orbit coupling. The potentials at the atoms of an r²SCAN superlattice line up the two layers, whose middles are held while the interfaces relax, and the barriers are the mean of its two interfaces'."}, "check_against_measurements": {"summary": "The barrier for holes was compared with five measured junctions (Schafranek et al., 2011; Treske et al., 2015; Baniecki et al., 2017; Kim et al., 2019; Hoffmann et al., 2026), which are too few for a verdict. Two of the five are photoemission values that their authors think 0.3 and 0.4 eV too small, and two more junctions were left out since laboratories disagree. Its mean error was 0.58 eV in a value, more than the measured values' mean size of 0.34 eV, and 0.43 eV in a change between two junctions, which beats predicting no change (0.73 eV) only through one of the five. Two barriers calculated as 1.1 eV were measured as 0.16 and 0.30 eV, and one calculated as −0.54 eV as 0.15 eV. HSE06, which hadn't been chosen beforehand, did better on the same five, with 0.37 eV in a value and 0.16 eV in a change. The barrier for electrons did worse than predicting no change, with a mean error of 1.2 eV on six junctions, whose values were derived from valence offsets and gaps, or from tunnelling fits that their authors call underestimates (Kim et al., 2017 and 2019; Cho et al., 2021). Alloys and the gaps are unchecked.", "properties": {"barrier for holes": {"bar": "missed, with too few cases, an error in a change of 0.43 eV, against a bar of 0.35 and 0.73 for predicting no change, and an error in a value of 0.58 eV, against a bar of 0.17", "least_change_taken_as_resolved": "0.75 eV"}}, "failed": {"barrier for electrons": "an error in a change of 0.83 eV, against a bar of 0.13 and 0.27 for predicting no change"}}, "warnings": "An alloy is one small ordered cell, the interfaces are undoped, and the atoms don't vibrate. Whether a layer could be grown, or would relax its strain, separate or take another structure, is untested. Each bulk layer keeps a centre of inversion, so a ferroelectric is calculated unpolarised. The superlattice's free planes can polarise. In five junctions with a titanate, barring their moves in the plane changed the r²SCAN line-up by up to 0.05 eV. Relaxed in the DFT code's r²SCAN, eleven alloys' lattice constants lay from 0.1% below to 0.8% above the interpolated ones, so an alloy's strains can be out by that much. Two B cations in equal amounts are in rock-salt order, whose gap may be far from a random alloy's. The layers share an AO plane at one interface and a BO₂ plane at the other, and the barriers are the mean of the two. Those planes leave no charge even where the cations' valences differ, so any electron gas is left out.", "definitions": "The barrier for electrons is the second layer's conduction edge less the first's, and that for holes is the first's valence edge less the second's. Of the four methods, the last is the result, and the only one that the check against measurements speaks of. The substrate only sets the lattice in the plane. Strain is positive under tension, against a lattice that in an alloy is interpolated linearly between calculated ones.", "barriers_from_the_first_layer_into_the_second_eV": {"r²SCAN": {"electrons": -2.751, "holes": 0.527}, "HSE06": {"electrons": -2.744, "holes": 0.942}, "dielectric-dependent hybrid": {"electrons": -2.691, "holes": 1.051}, "that hybrid with spin–orbit coupling": {"electrons": -2.332, "holes": 1.041}}, "calculated_alignment": "staggered (type II)", "layers": [{"material": "PbZrO₃", "is_an_ordered_model_of_an_alloy": false, "strains_along_the_cell_vectors_in_the_plane_percent": [-2.63, -2.63], "principal_strains_in_the_plane_percent": [-2.63, -2.63], "strain_along_the_growth_percent": 2.53, "mean_bonds_A": {"Zr–O": 2.094}, "mean_B_O_B_angles_degrees": {"in the plane": 153.3, "across the plane": 162.2}, "electronic_permittivity_r2scan": 5.96, "share_of_exact_exchange": 0.168, "orbitals_of_the_edges_r2scan": {"valence": {"O 2p": 0.752, "Pb 6s": 0.238}, "conduction": {"O 2s": 0.146, "O 2p": 0.085, "Zr 4s": 0.011, "Zr 5s": 0.01, "Zr 4d": 0.055, "Pb 6p": 0.691}}, "gap_eV": {"r²SCAN": 2.999, "HSE06": 3.555, "dielectric-dependent hybrid": 3.683, "that hybrid with spin–orbit coupling": 3.333}, "structure_before_relaxing_A": {"symbols": ["O", "O", "O", "O", "O", "O", "O", "O", "O", "O", "O", "O", "Zr", "Zr", "Zr", "Zr", "Pb", "Pb", "Pb", "Pb"], "cell": [[5.692, 0.0, 0.0], [0.0, 5.692, 0.0], [0.0, 0.0, 8.400484]], "positions": [[1.2807, 1.5653, -0.210025], [4.1267, 1.2807, 0.210025], [1.5653, 4.4113, -0.210025], [4.4113, 4.1267, 0.210025], [0.284583, 0.0, 2.100121], [2.561417, 2.846, 2.100121], [1.2807, 1.5653, 4.410266], [4.1267, 1.2807, 3.990217], [1.5653, 4.4113, 4.410266], [4.4113, 4.1267, 3.990217], [-0.284583, 0.0, 6.300363], [3.130583, 2.846, 6.300363], [0.0, 0.0, 0.0], [2.846, 2.846, 0.0], [0.0, 0.0, 4.200242], [2.846, 2.846, 4.200242], [2.846, 0.0, 2.100121], [0.0, 2.846, 2.100121], [2.846, 0.0, 6.300363], [0.0, 2.846, 6.300363]]}, "structure_after_relaxing_A": {"symbols": ["O", "O", "O", "O", "O", "O", "O", "O", "O", "O", "O", "O", "Zr", "Zr", "Zr", "Zr", "Pb", "Pb", "Pb", "Pb"], "cell": [[5.692, 0.0, 0.0], [0.0, 5.692, 0.0], [0.0, 0.0, 8.476514]], "positions": [[1.124582, 1.719805, 8.252558], [3.970582, 1.126195, 0.223956], [1.721418, 4.565805, 8.252558], [4.567418, 3.972195, 0.223956], [0.327629, 0.047576, 2.119129], [2.518371, 2.893576, 2.119129], [1.124582, 1.719805, 4.462213], [3.970582, 1.126195, 4.014301], [1.721418, 4.565805, 4.462213], [4.567418, 3.972195, 4.014301], [5.364371, -0.047576, 6.357386], [3.173629, 2.798424, 6.357386], [0.0, 0.0, -0.0], [2.846, 2.846, -0.0], [0.0, 0.0, 4.238257], [2.846, 2.846, 4.238257], [2.8239, -0.101862, 2.119129], [0.0221, 2.744138, 2.119129], [2.8681, 0.101862, 6.357386], [-0.0221, 2.947862, 6.357386]]}}, {"material": "BaSn₀.₅Ge₀.₅O₃", "is_an_ordered_model_of_an_alloy": true, "strains_along_the_cell_vectors_in_the_plane_percent": [0.0, 0.0], "principal_strains_in_the_plane_percent": [0.0, 0.0], "strain_along_the_growth_percent": -0.35, "mean_bonds_A": {"Sn–O": 2.084, "Ge–O": 1.936}, "mean_B_O_B_angles_degrees": {"in the plane": 180.0, "across the plane": 180.0}, "electronic_permittivity_r2scan": 4.82, "share_of_exact_exchange": 0.208, "orbitals_of_the_edges_r2scan": {"valence": {"O 2p": 1.0}, "conduction": {"O 2s": 0.249, "Sn 5s": 0.409, "Ge 4s": 0.318, "Ba 6s": 0.019}}, "gap_eV": {"r²SCAN": 0.775, "HSE06": 1.753, "dielectric-dependent hybrid": 2.043, "that hybrid with spin–orbit coupling": 2.042}, "structure_before_relaxing_A": {"symbols": ["O", "O", "O", "O", "O", "O", "O", "O", "O", "O", "O", "O", "Sn", "Ge", "Ge", "Sn", "Ba", "Ba", "Ba", "Ba"], "cell": [[5.692, 0.0, 0.0], [0.0, 5.692, 0.0], [0.0, 0.0, 8.049]], "positions": [[1.2807, 1.5653, -0.201243], [4.1267, 1.2807, 0.201243], [1.5653, 4.4113, -0.201243], [4.4113, 4.1267, 0.201243], [0.284575, 0.0, 2.01225], [2.561425, 2.846, 2.01225], [1.2807, 1.5653, 4.225743], [4.1267, 1.2807, 3.823257], [1.5653, 4.4113, 4.225743], [4.4113, 4.1267, 3.823257], [-0.284575, 0.0, 6.03675], [3.130575, 2.846, 6.03675], [0.0, 0.0, 0.0], [2.846, 2.846, 0.0], [0.0, 0.0, 4.0245], [2.846, 2.846, 4.0245], [2.846, 0.0, 2.01225], [0.0, 2.846, 2.01225], [2.846, 0.0, 6.03675], [0.0, 2.846, 6.03675]]}, "structure_after_relaxing_A": {"symbols": ["O", "O", "O", "O", "O", "O", "O", "O", "O", "O", "O", "O", "Sn", "Ge", "Ge", "Sn", "Ba", "Ba", "Ba", "Ba"], "cell": [[5.692, 0.0, 0.0], [0.0, 5.692, 0.0], [6.8e-05, 0.0, 8.020564]], "positions": [[1.474788, 1.474728, 8.020514], [4.217228, 1.47477, 4.9e-05], [1.47484, 4.21723, 8.020515], [4.21728, 4.217272, 5e-05], [0.000116, 1.7e-05, 2.080314], [2.845917, 2.846017, 1.929969], [1.371261, 1.37123, 4.010331], [4.320754, 1.371272, 4.010232], [1.371314, 4.320728, 4.010332], [4.320806, 4.32077, 4.010233], [5.691951, -1.7e-05, 5.940251], [2.84615, 2.845983, 6.090596], [-0.0, 0.0, 0.0], [2.846, 2.846, -0.0], [3.4e-05, 0.0, 4.010282], [2.846034, 2.846, 4.010282], [2.846047, 2.1e-05, 2.005138], [-1.4e-05, 2.846021, 2.005144], [2.84602, -2.1e-05, 6.015426], [8.1e-05, 2.845979, 6.015421]]}}], "superlattice": {"thicknesses_A": {"BaSn₀.₅Ge₀.₅O₃": 22.1, "PbZrO₃": 27.5}, "atoms_held": [1, 3, 6, 8, 11, 14, 17, 20, 23, 26, 29, 31, 34, 36, 39, 42, 45, 48, 51, 53, 56, 59, 63, 66, 70, 73, 76, 79, 82, 85, 89, 92, 95, 98, 102, 105, 108, 111, 115, 118], "structure_before_relaxing_A": {"symbols": ["O", "O", "O", "O", "O", "O", "O", "O", "O", "O", "O", "O", "O", "O", "O", "O", "O", "O", "O", "O", "O", "O", "O", "O", "O", "O", "O", "O", "O", "O", "O", "O", "O", "Sn", "Sn", "Sn", "Ge", "Ge", "Ge", "Ge", "Ge", "Sn", "Sn", "Sn", "Ba", "Ba", "Ba", "Ba", "Ba", "Ba", "Ba", "Ba", "Ba", "Ba", "Ba", "O", "O", "O", "O", "O", "O", "O", "O", "O", "O", "O", "O", "O", "O", "O", "O", "O", "O", "O", "O", "O", "O", "O", "O", "O", "O", "O", "O", "O", "O", "O", "O", "O", "O", "O", "O", "O", "O", "O", "Zr", "Zr", "Zr", "Zr", "Zr", "Zr", "Zr", "Zr", "Zr", "Zr", "Zr", "Zr", "Zr", "Pb", "Pb", "Pb", "Pb", "Pb", "Pb", "Pb", "Pb", "Pb", "Pb", "Pb", "Pb", "Pb"], "cell": [[5.692, 0.0, 0.0], [0.0, 5.692, 0.0], [0.000187, 0.0, 49.605222]], "positions": [[1.474907, 1.474728, 49.605171], [1.474788, 1.474728, 8.020514], [1.474856, 1.474728, 16.041078], [4.217296, 1.47477, 8.020613], [4.217364, 1.47477, 16.041177], [1.474959, 4.21723, 49.605172], [1.47484, 4.21723, 8.020515], [1.474908, 4.21723, 16.041079], [4.217348, 4.217272, 8.020614], [4.217416, 4.217272, 16.041178], [0.000116, 1.7e-05, 2.080314], [0.000184, 1.7e-05, 10.100878], [0.000252, 1.7e-05, 18.121442], [2.845917, 2.846017, 1.929969], [2.845985, 2.846017, 9.950533], [2.846053, 2.846017, 17.971097], [1.371261, 1.37123, 4.010331], [1.371329, 1.37123, 12.030895], [1.371397, 1.37123, 20.051459], [4.320754, 1.371272, 4.010232], [4.320822, 1.371272, 12.030796], [4.32089, 1.371272, 20.05136], [1.371314, 4.320728, 4.010332], [1.371382, 4.320728, 12.030896], [1.37145, 4.320728, 20.05146], [4.320806, 4.32077, 4.010233], [4.320874, 4.32077, 12.030797], [4.320942, 4.32077, 20.051361], [5.691951, 5.691983, 5.940251], [5.692019, 5.691983, 13.960815], [2.84615, 2.845983, 6.090596], [2.846218, 2.845983, 14.11116], [2.846286, 2.845983, 22.131724], [0.0, -0.0, -0.0], [6.8e-05, -0.0, 8.020564], [0.000136, -0.0, 16.041128], [2.846068, 2.846, 8.020564], [2.846136, 2.846, 16.041128], [3.4e-05, -0.0, 4.010282], [0.000102, -0.0, 12.030846], [0.00017, -0.0, 20.05141], [2.846034, 2.846, 4.010282], [2.846102, 2.846, 12.030846], [2.84617, 2.846, 20.05141], [2.846047, 2.1e-05, 2.005138], [2.846115, 2.1e-05, 10.025702], [2.846183, 2.1e-05, 18.046266], [5.691986, 2.846021, 2.005144], [5.4e-05, 2.846021, 10.025708], [0.000122, 2.846021, 18.046272], [2.84602, 5.691979, 6.015426], [2.846088, 5.691979, 14.03599], [8.1e-05, 2.845979, 6.015421], [0.000149, 2.845979, 14.035985], [0.000217, 2.845979, 22.056549], [1.124769, 1.719805, 23.951723], [1.124769, 1.719805, 32.428237], [1.124769, 1.719805, 40.904751], [3.970769, 1.126195, 24.399635], [3.970769, 1.126195, 32.876149], [3.970769, 1.126195, 41.352663], [3.970582, 1.126195, 0.223956], [1.721605, 4.565805, 23.951723], [1.721605, 4.565805, 32.428237], [1.721605, 4.565805, 40.904751], [4.567605, 3.972195, 24.399635], [4.567605, 3.972195, 32.876149], [4.567605, 3.972195, 41.352663], [4.567418, 3.972195, 0.223956], [0.327816, 0.047576, 26.294808], [0.327816, 0.047576, 34.771322], [0.327816, 0.047576, 43.247836], [2.518558, 2.893576, 26.294808], [2.518558, 2.893576, 34.771322], [2.518558, 2.893576, 43.247836], [1.124769, 1.719805, 28.637892], [1.124769, 1.719805, 37.114406], [1.124769, 1.719805, 45.59092], [3.970769, 1.126195, 28.18998], [3.970769, 1.126195, 36.666494], [3.970769, 1.126195, 45.143008], [1.721605, 4.565805, 28.637892], [1.721605, 4.565805, 37.114406], [1.721605, 4.565805, 45.59092], [4.567605, 3.972195, 28.18998], [4.567605, 3.972195, 36.666494], [4.567605, 3.972195, 45.143008], [5.364558, 5.644424, 22.056551], [5.364558, 5.644424, 30.533065], [5.364558, 5.644424, 39.009579], [5.364558, 5.644424, 47.486093], [3.173816, 2.798424, 30.533065], [3.173816, 2.798424, 39.009579], [3.173816, 2.798424, 47.486093], [0.000187, 0.0, 24.175679], [0.000187, 0.0, 32.652193], [0.000187, 0.0, 41.128707], [2.846187, 2.846, 24.175679], [2.846187, 2.846, 32.652193], [2.846187, 2.846, 41.128707], [2.846, 2.846, -0.0], [0.000187, 0.0, 28.413936], [0.000187, 0.0, 36.89045], [0.000187, 0.0, 45.366964], [2.846187, 2.846, 28.413936], [2.846187, 2.846, 36.89045], [2.846187, 2.846, 45.366964], [2.824087, 5.590138, 26.294808], [2.824087, 5.590138, 34.771322], [2.824087, 5.590138, 43.247836], [0.022287, 2.744138, 26.294808], [0.022287, 2.744138, 34.771322], [0.022287, 2.744138, 43.247836], [2.868287, 0.101862, 22.056551], [2.868287, 0.101862, 30.533065], [2.868287, 0.101862, 39.009579], [2.868287, 0.101862, 47.486093], [5.670087, 2.947862, 30.533065], [5.670087, 2.947862, 39.009579], [5.670087, 2.947862, 47.486093]]}, "structure_after_relaxing_A": {"symbols": ["O", "O", "O", "O", "O", "O", "O", "O", "O", "O", "O", "O", "O", "O", "O", "O", "O", "O", "O", "O", "O", "O", "O", "O", "O", "O", "O", "O", "O", "O", "O", "O", "O", "Sn", "Sn", "Sn", "Ge", "Ge", "Ge", "Ge", "Ge", "Sn", "Sn", "Sn", "Ba", "Ba", "Ba", "Ba", "Ba", "Ba", "Ba", "Ba", "Ba", "Ba", "Ba", "O", "O", "O", "O", "O", "O", "O", "O", "O", "O", "O", "O", "O", "O", "O", "O", "O", "O", "O", "O", "O", "O", "O", "O", "O", "O", "O", "O", "O", "O", "O", "O", "O", "O", "O", "O", "O", "O", "O", "Zr", "Zr", "Zr", "Zr", "Zr", "Zr", "Zr", "Zr", "Zr", "Zr", "Zr", "Zr", "Zr", "Pb", "Pb", "Pb", "Pb", "Pb", "Pb", "Pb", "Pb", "Pb", "Pb", "Pb", "Pb", "Pb"], "cell": [[5.692, 0.0, 0.0], [0.0, 5.692, 0.0], [0.000187, 0.0, 49.605222]], "positions": [[1.558433, 1.259679, 49.478825], [1.474788, 1.474728, 8.020514], [1.474998, 1.476587, 16.04008], [4.217296, 1.47477, 8.020613], [4.2179, 1.475227, 16.048016], [1.253945, 4.137679, 49.445384], [1.47484, 4.21723, 8.020515], [1.477534, 4.216618, 16.036912], [4.217348, 4.217272, 8.020614], [4.219262, 4.213914, 16.044269], [0.035033, -0.01462, 2.10023], [0.000184, 1.7e-05, 10.100878], [0.017623, -0.010701, 18.118689], [2.80914, 2.866817, 2.018615], [2.845985, 2.846017, 9.950533], [2.837089, 2.84854, 17.966534], [1.361626, 1.384906, 4.036757], [1.371329, 1.37123, 12.030895], [1.389136, 1.35122, 20.064984], [4.315787, 1.367048, 4.01262], [4.320822, 1.371272, 12.030796], [4.34492, 1.384662, 20.022265], [1.382813, 4.338576, 4.052654], [1.371382, 4.320728, 12.030896], [1.383782, 4.329167, 20.0918], [4.332644, 4.318518, 4.02364], [4.320874, 4.32077, 12.030797], [4.311082, 4.338918, 20.041804], [5.683935, 5.699559, 5.955194], [5.692019, 5.691983, 13.960815], [2.851198, 2.845626, 6.111105], [2.846218, 2.845983, 14.11116], [2.879429, 2.871989, 22.061969], [-0.005959, 0.00311, -0.069286], [6.8e-05, 0.0, 8.020564], [0.001655, -0.000696, 16.040912], [2.846068, 2.846, 8.020564], [2.84587, 2.845958, 16.032732], [0.008432, 0.003025, 4.017045], [0.000102, 0.0, 12.030846], [-0.021216, 0.0035, 20.065341], [2.844606, 2.854072, 4.054299], [2.846102, 2.846, 12.030846], [2.854075, 2.830992, 20.031991], [2.853406, 0.016927, 2.054909], [2.846115, 2.1e-05, 10.025702], [2.846141, -0.002867, 18.043331], [5.69272, 2.858131, 2.058286], [5.4e-05, 2.846021, 10.025708], [0.004345, 2.846485, 18.035128], [2.848171, 5.696084, 6.029376], [2.846088, 5.691979, 14.03599], [-0.000202, 2.848177, 6.029459], [0.000149, 2.845979, 14.035985], [-0.010015, 2.840747, 22.017905], [1.121254, 1.710687, 24.182775], [1.124769, 1.719805, 32.428237], [1.116891, 1.718446, 40.917723], [3.995698, 1.14339, 24.221517], [3.970769, 1.126195, 32.876149], [3.96533, 1.121704, 41.332492], [4.433073, 1.568909, 0.036103], [1.734759, 4.578049, 23.989794], [1.721605, 4.565805, 32.428237], [1.714689, 4.560455, 40.891883], [4.569875, 3.960661, 24.303339], [4.567605, 3.972195, 32.876149], [4.559612, 3.971996, 41.326294], [4.115739, 4.449643, -0.053854], [0.258045, -0.119976, 26.279368], [0.327816, 0.047576, 34.771322], [0.304268, 0.037678, 43.231046], [2.593911, 3.01585, 26.299666], [2.518558, 2.893576, 34.771322], [2.530186, 2.890326, 43.218755], [1.123628, 1.723232, 28.578024], [1.124769, 1.719805, 37.114406], [1.069794, 1.753687, 45.464975], [3.959388, 1.12516, 28.199518], [3.970769, 1.126195, 36.666494], [3.941364, 1.079146, 45.146308], [1.733646, 4.588583, 28.609057], [1.721605, 4.565805, 37.114406], [1.757073, 4.586315, 45.52468], [4.589672, 3.951204, 28.270628], [4.567605, 3.972195, 36.666494], [4.590841, 3.927798, 45.236177], [5.692137, 5.695046, 21.974157], [5.380274, 5.641257, 30.529581], [5.364558, 5.644424, 39.009579], [5.469276, 5.831754, 47.438482], [3.15666, 2.813483, 30.535362], [3.173816, 2.798424, 39.009579], [3.055499, 2.694122, 47.407555], [-0.009368, -0.010226, 24.152814], [0.000187, 0.0, 32.652193], [-0.008076, -0.007704, 41.111831], [2.829832, 2.824183, 24.192379], [2.846187, 2.846, 32.652193], [2.850813, 2.845325, 41.105397], [2.8482, 2.856554, -0.104282], [-0.023722, 0.014347, 28.406624], [0.000187, 0.0, 36.89045], [0.013558, -0.038388, 45.343436], [2.848097, 2.850846, 28.425975], [2.846187, 2.846, 36.89045], [2.832893, 2.822642, 45.318273], [2.738259, 5.559382, 26.259686], [2.824087, 5.590138, 34.771322], [2.811306, 5.58637, 43.223792], [0.011698, 2.855604, 26.278243], [0.022287, 2.744138, 34.771322], [0.042577, 2.704517, 43.231961], [2.739457, -0.071912, 21.947376], [2.85753, 0.086401, 30.522538], [2.868287, 0.101862, 39.009579], [2.921056, 0.066437, 47.469876], [5.656759, 2.961513, 30.514147], [5.670087, 2.947862, 39.009579], [5.636178, 2.75169, 47.440759]]}}, "run_times": ["r²SCAN relaxation of a strained layer in the DFT code, 4 runs (20 atoms): 33 to 64 s each on 16 vCPUs (AMD EPYC, Intel Xeon).", "r²SCAN bands and permittivity of a strained layer in the DFT code, 2 runs (20 atoms): 102 to 122 s each on 16 vCPUs (AMD EPYC, Intel Xeon).", "r²SCAN, HSE06, dielectric-dependent hybrid and spin–orbit levels of a strained layer in the DFT code, 2 runs (20 atoms): 149 to 181 s each on 16 vCPUs (AMD EPYC, Intel Xeon).", "r²SCAN relaxation of the superlattice (120 atoms): 447 s on 16 vCPUs (Intel Xeon)."]}